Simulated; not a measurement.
{"formula": "LaTaN3", "space_group": "P2_1/c", "property": "effective masses", "method": {"name": "r²SCAN without spin–orbit coupling or phonons, as the bare bands' conductivity masses, averaged over each edge's carriers at 300 K", "program": "The DFT code and BoltzTraP2 26.3.1"}, "notes": ["A carrier's mass is the harmonic mean over directions.", "The distance to the next band is the least at one k-point, among the states within 0.1 eV of the edge.", "Coordinates of k are in the reciprocal axes of the conventional cell."], "caution": "Some of these results are doubtful; see the notes after them.", "structure": {"cell": {"a": 7.078, "b": 5.73, "c": 8.297, "beta": 125.66}, "sites": [["La", "4e", 0.2395, 0.2458, 0.1222], ["Ta", "4e", 0.2282, 0.7238, 0.3587], ["N", "4e", 0.0596, 0.0338, 0.2883], ["N", "4e", 0.27, 0.7384, 0.637], ["N", "4e", 0.4209, 0.1, 0.9617]], "relaxed_in": "r²SCAN", "starting_structure": "a calculated one from the Materials Project"}, "values": {"electron_mass_mₑ": 0.9, "electron_masses_by_direction_mₑ": {"along b": 0.41, "at 3° from the normal to the bc plane": 1.2, "at 3° from c": 12}, "electron_density_of_states_mass_mₑ": 2.0, "effective_density_of_conduction_states_at_300_K_per_cm3": 6.9e+19, "conduction_bottom_at": "Γ", "distance_to_the_next_conduction_band_eV": 0.34, "hole_mass_mₑ": 1.0, "hole_masses_by_direction_mₑ": {"at 10° from a": 0.75, "at 10° from the normal to the ab plane": 1.0, "along b": 1.6}, "hole_density_of_states_mass_mₑ": 0.96, "effective_density_of_valence_states_at_300_K_per_cm3": 2.3e+19, "valence_top_at": "zone-boundary point k = (0.5, 0, 0)", "distance_to_the_next_valence_band_eV": 0.41}, "ground_state": {"method": "r²SCAN", "program": "dft", "energy_above_hull_meV_per_atom": 59, "magnetic_order": "none"}, "notes_on_the_results": {"notes": ["The gap of these bands, 0.76 eV, is well under HSE06's with spin–orbit coupling, 1.43, so their edges may be other states than the real ones, or have other shapes.", "The remaining notes are on the crystal's structure and ground state.", "At its size, the gap in r²SCAN is typically 20 to 40% too narrow, by our tests, and can be under half the real one."], "on_the_method": {"known_error": "These bands' gap is far from HSE06's, which our tests don't cover, and a light band's mass can then be off by a factor of two or more."}}, "run_times": {"this_property": ["r²SCAN single point with band energies, 6 runs (20 atoms, 90 k-points): from 14 s (bands at 63 k-points) to 34 s (bands at 320 k-points) on 16 vCPUs (AMD EPYC), summing to 2.4 min.", "BoltzTraP2, band interpolation and Boltzmann transport (20 atoms, 5 bands, 682 irreducible k-points): 33 s on 4 vCPUs (AMD EPYC).", "Together these used 40 vCPU-minutes."]}}